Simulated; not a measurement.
{"formula": "YCoC", "space_group": "P4_2/mmc", "property": "orbital make-up of the electronic states", "method": {"name": "r²SCAN, with Löwdin's projections of the states", "program": "our DFT code", "known_error": "In our tests on 61 crystals, our DFT code and VASP agreed within 0.05 eV on a centre and 1 point on a share nine times in ten, but another choice of orbitals often changes a share by 10 to 60% of itself, and typically moves a centre by 0.1 eV, or by 0.3 for an early metal's d and 0.7 for a metal's p."}, "notes": ["Our DFT code projects the states on free atoms' orbitals, made orthogonal by Löwdin's method, and our own script averages over energy, so counts and shares are approximate.", "A shell's centre is the mean energy of the middle 80% of its filled states, over all its element's atoms, and its marks are the means around their 10% and 90% points. Its count includes its share of the bonds, so a formally empty shell has one too.", "Energies are from the Fermi level, and states are counted down to −12 eV, or −17 for Y 4d and C 2p. A shell may have gaps between its marks, so its centre is a mean and needn't be a level. Weight in a distant band can pull a mark far out, and the centre too.", "Densities of states are of both spins, and are converged to about 5%, except beside narrow peaks and in dips. Those at the Fermi level are averaged over about 0.1 eV, so beside a steep edge they take in its tail.", "The rest of the states lies in shells that aren't named, such as most elements' outer s, or in no orbital, as between the atoms. Most metals' empty p shells aren't projected on, so their neighbours' counts and shares take in part of that weight.", "The d shell of Y is wide enough to take in part of the neighbours' states, so its weight in the filled states and at the Fermi level can be too high.", "The remaining notes are on the crystal's structure and ground state.", "r²SCAN can give a metal moments that are too large, or that the real one lacks, and can choose the wrong order."], "structure": {"cell": {"a": 3.632, "c": 6.946}, "sites": [["Y", "2e", 0, 0, 0.25], ["Co", "2b", 0.5, 0.5, 0], ["C", "2c", 0, 0.5, 0]], "relaxed_in": "r²SCAN", "starting_structure": "a calculated one from the Materials Project"}, "values": {"filled_shells": {"Y 4d": {"electrons_per_atom": 2.0, "centre_eV": null, "lower_mark_eV": null, "upper_mark_eV": -0.6}, "Co 3d": {"electrons_per_atom": 7.6, "centre_eV": -2.54, "lower_mark_eV": -4.6, "upper_mark_eV": -1.0}, "C 2p": {"electrons_per_atom": 3.5, "centre_eV": -3.32, "lower_mark_eV": -5.2, "upper_mark_eV": -1.4}}, "states_at_the_fermi_level_per_eV_per_atom": 0.24, "mean_states_per_eV_per_atom_in_ranges_from_the_fermi_level": {"−1.5 to 0 eV": 0.58, "−0.3 to 0 eV": 0.35, "0 to 0.3 eV": 0.31, "0 to 1.5 eV": 0.55}, "shares_at_the_fermi_level_percent": {"Co 3d": 72, "C 2p": 12, "Y 4d": 11, "the rest": 4}, "states_at_the_fermi_level_per_eV_per_atom_of_its_element": {"Y 4d": 0.08, "Co 3d": 0.51, "C 2p": 0.084}}, "ground_state": {"method": "r²SCAN", "program": "our DFT code", "energy_above_hull_meV_per_atom": 0, "magnetic_order": "antiferromagnetic"}, "notes_on_the_results": {"notes": ["Part of Y 4d lies far down, among the s bands, which pull its lower mark down to −8.5 eV, and can pull its centre too, which comes out at −2.80 eV, so neither is given as a value.", "Within 1.5 eV of the Fermi level the density of states, per eV and atom and averaged over about 0.1 eV, is highest (1.28) at the lower end of that range. Within 1.5 eV of the Fermi level it is lowest (0.22) at +0.05 eV."]}, "run_times": {"this_property": ["Our DFT code, r²SCAN single point with density of states (24 atoms, 6×6×6 k-mesh, 10×10×10 k-mesh for the density of states, spin-polarised): 46 s on 16 vCPUs (AMD EPYC)."]}}